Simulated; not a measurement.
{"formula": "Y2Si4CN6", "space_group": "P2_1/c", "property": "lattice thermal conductivity", "of": {"temperature_K": 600}, "method": {"name": "the phonons' Boltzmann equation with three-phonon, four-phonon and isotope scattering, and wave-like tunnelling between branches, on forces from r²SCAN", "program": "The DFT code, phono3py 4.13 and FourPhonon 1.3, with our own scripts for the force constants", "known_error": "In our test of r²SCAN near 300 K on 44 crystals that are bonded in three dimensions, it lay typically 13% above single crystals' measured values and 50% above polycrystals', and one in ten was off by a factor of 2."}, "notes": ["The crystal is taken as perfectly ordered, and any mixing of its elements on one kind of site, as in a solid solution, would usually lower the conductivity, and greatly if their masses differ widely.", "The conductivity is a mean over directions, for the perfect lattice as it is at 0 K, whether or not that survives to this temperature.", "The force constants were fitted to the forces in 70 randomly displaced supercells, with Born charges found by perturbation theory with r²SCAN.", "The strongest bonds set the cubic forces' share, which says little of a loosely held atom.", "The carriers' medians are weighted by the heat that each mode carries, and that of the free path needn't be the product of the other two. These medians follow whichever modes still carry the heat, so more scattering can raise them.", "Branches are counted from the lowest at each wavevector.", "The phonons' mesh has 63 wavevectors, and a listed mode's share of the heat is that of all its equivalent wavevectors together. The modes nearest Γ also stand for the longer waves that the mesh misses, so their shares, and those of the lowest frequencies, depend on the mesh. The four-phonon rates are sampled at random, so the lifetime and share of a mode that is scattered mostly that way can be far off.", "Tunnelling between branches is in the conductivity, and is left out of the shares of the heat and of the medians.", "An element's sites are numbered in the order in which the structure lists them.", "Wavevectors q are in the reciprocal axes of the conventional cell.", "The remaining notes are on the crystal's structure and ground state.", "The gap in r²SCAN is typically 20 to 30% too narrow, by our tests."], "values": {"conductivity_W_per_m_K": 2.1, "conductivity_by_axis_W_per_m_K": {"a": 2.3, "b": 1.8, "c": 2.3}, "isotopically_pure_conductivity_W_per_m_K": 2.2, "conductivity_in_100_nm_grains_W_per_m_K": 2.0, "conductivity_by_axis_within_one_100_nm_grain_W_per_m_K": {"a": 2.2, "b": 1.7, "c": 2.2}, "frequency_below_which_heat_is_carried_in_100_nm_grains_cm-1": {"50%": 171, "90%": 614}, "percent_of_heat_by_the_lowest_three_branches_in_100_nm_grains": 31, "lattice_thermal_diffusivity_mm2_per_s": 0.7, "isochoric_heat_capacity_MJ_per_m3_K": 3.06, "heat_carriers": {"median_free_path_nm": 1.9, "median_speed_km_per_s": 2.4, "median_lifetime_ps": 0.91, "percent_of_heat_capacity_that_carries_half_the_heat": 2.8}, "frequency_below_which_heat_is_carried_cm-1": {"50%": 144, "90%": 608}, "percent_of_heat_by_frequency_cm-1": {"0 to 100": 42, "100 to 200": 16, "200 to 300": 11, "300 to 400": 8, "400 to 500": 5, "500 to 600": 8, "600 to 700": 5, "700 to 800": 2, "over 800": 4}, "percent_of_heat_by_branch": {"1": 12, "2": 18, "3": 7, "4": 1, "5": 2, "6": 2, "7 to 156": 58}, "modes_that_carry_the_most_heat": [{"branch": 2, "at": "q = (1/7, 0, 0)", "equivalent_wavevectors": 2, "frequency_cm-1": 49, "speed_km_per_s": 4.7, "lifetime_ps": 11, "percent_of_heat": 6.7}, {"branch": 1, "at": "q = (0, 1/3, 0)", "equivalent_wavevectors": 2, "frequency_cm-1": 53, "speed_km_per_s": 4.2, "lifetime_ps": 8.7, "percent_of_heat": 6.3}, {"branch": 2, "at": "q = (1/7, 0, −1/3)", "equivalent_wavevectors": 2, "frequency_cm-1": 49, "speed_km_per_s": 4.5, "lifetime_ps": 7.5, "percent_of_heat": 4.8}, {"branch": 2, "at": "q = (0, 1/3, 0)", "equivalent_wavevectors": 2, "frequency_cm-1": 55, "speed_km_per_s": 4.6, "lifetime_ps": 5.2, "percent_of_heat": 4.5}, {"branch": 3, "at": "q = (0, 1/3, 1/3)", "equivalent_wavevectors": 4, "frequency_cm-1": 75, "speed_km_per_s": 3.9, "lifetime_ps": 3.0, "percent_of_heat": 2.6}, {"branch": 1, "at": "q = (1/7, 0, 0)", "equivalent_wavevectors": 2, "frequency_cm-1": 45, "speed_km_per_s": 4.4, "lifetime_ps": 4.6, "percent_of_heat": 2.4}, {"branch": 3, "at": "q = (1/7, 1/3, 0)", "equivalent_wavevectors": 4, "frequency_cm-1": 72, "speed_km_per_s": 3.9, "lifetime_ps": 2.6, "percent_of_heat": 2.3}, {"branch": 2, "at": "q = (0, 0, 1/3)", "equivalent_wavevectors": 2, "frequency_cm-1": 55, "speed_km_per_s": 4.3, "lifetime_ps": 3.3, "percent_of_heat": 2.0}], "heat_capacity_weighted_anharmonic_linewidth_percent_of_frequency": 3.0, "cubic_forces_at_classical_thermal_displacements_percent_of_harmonic": 16, "four_phonon_percent_of_heat_carrying_phonons_scattering": 21, "tunnelling_percent_of_conductivity": 43}, "structure": {"cell": {"a": 5.921, "b": 9.922, "c": 11.882, "beta": 119.63}, "sites": [["Y", "4e", 0.1562, 0.0875, 0.4185], ["Y", "4e", 0.1703, 0.066, 0.9053], ["Si", "4e", 0.1772, 0.2276, 0.659], ["Si", "4e", 0.2993, 0.706, 0.8238], ["Si", "4e", 0.3362, 0.7119, 0.5792], ["Si", "4e", 0.495, 0.5205, 0.2496], ["C", "4e", 0.4762, 0.7085, 0.2466], ["N", "4e", 0.0037, 0.2097, 0.0018], ["N", "4e", 0.0184, 0.2378, 0.2455], ["N", "4e", 0.2015, 0.054, 0.6371], ["N", "4e", 0.2603, 0.5361, 0.7788], ["N", "4e", 0.4405, 0.5441, 0.6016], ["N", "4e", 0.4614, 0.7155, 0.9901]], "relaxed_in": "r²SCAN", "starting_structure": "a calculated one from the Materials Project"}, "ground_state": {"method": "r²SCAN", "program": "dft", "energy_above_hull_meV_per_atom": 0, "magnetic_order": "none"}, "notes_on_the_results": {"notes": ["The conductivity would be 24% higher without four-phonon scattering, and unchanged in the relaxation-time approximation.", "Our own correction for the longest sound waves, which phono3py's mesh samples poorly, gives 9% of the conductivity.", "The grains' walls are taken to scatter every phonon. The conductivity in grains includes 0.92 W/(m K) of tunnelling, which was calculated again with the walls' scattering added to the modes' widths. The values by axis within one grain include tunnelling.", "Tunnelling isn't calculated again for the mean values without four-phonon scattering and with one isotope of each element, but is held at 0.91 W/(m K).", "By the fitted force constants, the lowest optical mode at Γ is 74 cm⁻¹, with 45% of its kinetic energy on Y (24% on Y2 and 21% on Y1), 37% on N (14% on N6 and 12% on N1) and 16% on Si; and the lowest mode of the waves that double the cell, at q = (0, 1/2, 1/2), is 57 cm⁻¹, with 80% of its kinetic energy on Y (53% on Y2 and 28% on Y1) and 13% on N. A mode can be low because its atoms are heavy, so these shares needn't show which atom is held most loosely.", "A separate calculation of its harmonic spectrum, by frozen waves, found no imaginary mode at its own wavevectors."]}, "run_times": {"this_property": ["Drawing of randomly displaced supercells: 9 s on 4 vCPUs (Intel Xeon).", "r²SCAN single point, 74 runs: from 10 s (156 atoms, 2 k-points) to 56 s (260 atoms, 4 k-points) on 16 vCPUs, summing to 32 min.", "r²SCAN DFPT permittivity and Born charges with their ground state (52 atoms, 16 k-points, further k-points of its own for the field's response): 56 s on 16 vCPUs (AMD EPYC).", "phono3py and FourPhonon, phonon Boltzmann transport with three-phonon scattering and randomly sampled four-phonon processes, after a fit of force constants to given forces (52 atoms, 63 three-phonon q-points): 27 min on 16 vCPUs (AMD EPYC).", "Together these used 16 vCPU-hours."]}}